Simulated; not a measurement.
{"formula": "RbLaSe2", "space_group": "P6_3/mmc", "property": "orbital make-up of the electronic states", "method": {"name": "r²SCAN+rVV10, with Löwdin's projections of the states", "program": "our DFT code", "known_error": "In our tests on 61 crystals, our DFT code and VASP agreed within 0.05 eV on a centre and 1 point on a share nine times in ten, but another choice of orbitals often changes a share by 10 to 60% of itself, and typically moves a centre by 0.1 eV, or by 0.3 for an early metal's d and 0.7 for a metal's p."}, "notes": ["Our DFT code projects the states on free atoms' orbitals, made orthogonal by Löwdin's method, and our own script averages over energy, so counts and shares are approximate.", "A shell's centre is the mean energy of the middle 80% of its filled states, over all its element's atoms, and its marks are the means around their 10% and 90% points. Its count includes its share of the bonds, so a formally empty shell has one too.", "Energies are from the valence-band top, and states are counted down to −12 eV, or −17 for Rb 4p, La 5d and Se 4p. A shell may have gaps between its marks, so its centre is a mean and needn't be a level. Weight in a distant band can pull a mark far out, and the centre too.", "The shares of the highest filled and the lowest empty state are means over any states that are degenerate with them. Those within 0.3 eV can differ, since a flatter band nearby can outweigh that state.", "The rest of the states lies in shells that aren't named, such as most elements' outer s, or in no orbital, as between the atoms. Most metals' empty p shells aren't projected on, so their neighbours' counts and shares take in part of that weight.", "The d shell of La is wide enough to take in part of the neighbours' states, so its weight in the filled states can be too high.", "The f shell of La is empty in the free atom, so its count is mixed in from other states, and its weight in the filled states depends much on the projection.", "r²SCAN puts the empty f levels of La too low, so their share of the lowest empty states can be too high.", "These states are calculated without spin–orbit coupling, which would split Rb 4p and Se 4p.", "The remaining notes are on the crystal's structure and ground state.", "The gap in r²SCAN+rVV10 is typically 20 to 30% too narrow, by our tests."], "values": {"filled_shells": {"Rb 4p": {"electrons_per_atom": 6.0, "centre_eV": -10.06, "lower_mark_eV": -10.5, "upper_mark_eV": -9.9}, "La 5d": {"electrons_per_atom": 1.7, "centre_eV": null, "lower_mark_eV": null, "upper_mark_eV": -0.7}, "La 4f": {"electrons_per_atom": 0.2, "centre_eV": -0.51, "lower_mark_eV": -3.0, "upper_mark_eV": -0.1}, "Se 4p": {"electrons_per_atom": 4.9, "centre_eV": -0.97, "lower_mark_eV": -1.8, "upper_mark_eV": -0.2}}, "shares_within_0.3_eV_of_the_valence_band_top_percent": {"Se 4p": 90, "La 4f": 5, "La 5d": 2, "the rest": 3}, "shares_within_0.3_eV_of_the_conduction_band_bottom_percent": {"La 5d": 72, "Se 4p": 7, "La 4f": 4, "the rest": 17}, "shares_of_the_highest_filled_state_percent": {"Se 4p": 91, "La 4f": 8, "the rest": 2}, "shares_of_the_lowest_empty_state_percent": {"La 5d": 76, "Se 4p": 6, "the rest": 18}}, "structure": {"cell": {"a": 4.43, "c": 15.832}, "sites": [["Rb", "2c", "1/3", "2/3", 0.25], ["La", "2a", 0, 0, 0], ["Se", "4f", "1/3", "2/3", 0.6023]], "relaxed_in": "r²SCAN+rVV10", "starting_structure": "a calculated one from the Alexandria database"}, "ground_state": {"method": "r²SCAN+rVV10", "program": "our DFT code", "energy_above_hull_meV_per_atom": 0, "magnetic_order": "none"}, "notes_on_the_results": {"notes": ["Part of La 5d lies far down, among the s bands, which pull its lower mark down to −10.2 eV, and can pull its centre too, which comes out at −2.08 eV, so neither is given as a value.", "The highest energy at which Rb 4p holds most of the states is −9.65 eV, and the next band begins 7.35 eV above that."]}, "run_times": {"this_property": ["Our DFT code, r²SCAN+rVV10 single point with density of states (8 atoms, 147 k-points, 900-point k-mesh for the density of states): 8 s on 16 vCPUs (AMD EPYC)."]}}